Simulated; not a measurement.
{"formula": "GdTiGe", "space_group": "P4/nmm", "property": "plasma frequency and Fermi velocity", "method": {"name": "r²SCAN", "program": "The DFT code and BoltzTraP2 26.3.1", "known_error": "In our tests on 28 metals, its plasma frequencies missed the measured ones by 13% in the median and were mostly too high, most of all in the magnets Fe and FeSn, at 1.7 and 2.6 times the measured."}, "notes": ["BoltzTraP2 interpolated the bands from 207 irreducible k-points. The sums over the Fermi surface are at 300 K, without spin–orbit coupling. The plasma frequency is Drude's, unscreened. All electrons are taken to have one mean free path λ, which isn't calculated. Correlations that make electrons heavier are left out.", "These are the figures of the magnetic order that is given, and can change much with that order.", "The remaining notes are on the crystal's structure and ground state.", "A real form can lie above another if it is made at high pressure or temperature. DFT can also misrank two forms, as r²SCAN puts rutile above anatase, and hcp Co above bcc.", "r²SCAN can give a metal moments that are too large, or that the real one lacks, and can choose the wrong order."], "values": {"plasma_frequency_eV": 2.27, "rms_fermi_velocity_1e5_m_per_s": 3.66, "resistivity_times_mean_free_path_1e-16_ohm_m2": 36.3, "lowest_plasma_frequency_eV": 0.22, "highest_plasma_frequency_eV": 2.78, "resistivity_times_mean_free_path_along_best_axis_1e-16_ohm_m2": 24.3, "resistivity_times_mean_free_path_along_worst_axis_1e-16_ohm_m2": null}, "structure": {"origin_choice": 2, "cell": {"a": 4.047, "c": 7.859}, "sites": [["Gd", "2c", 0.25, 0.25, 0.3524], ["Ti", "2a", 0.75, 0.25, 0], ["Ge", "2c", 0.25, 0.25, 0.7677]], "relaxed_in": "r²SCAN", "starting_structure": "a measured one from the Crystallography Open Database"}, "ground_state": {"method": "r²SCAN", "program": "dft", "energy_above_hull_meV_per_atom": 6, "magnetic_order": "antiferromagnetic"}, "notes_on_the_results": {"notes": ["The plasma frequency is 2.78 eV in the ab plane and 0.22 along c, with a root mean square of 2.27. On their own k-mesh, these sums have 0.32 states per eV and atom at the Fermi level.", "The resistivity times λ is 24.3 × 10⁻¹⁶ Ω m² in the ab plane and 2300 along c, with a harmonic mean of 36.3. A product of over 999 isn't given as a value, since it is only rough, and the k-mesh's noise can make it far too low.", "The remaining notes are on the crystal's structure and ground state.", "The crystal lies 6 meV per atom above another structure of this formula, a measured one (COD 1522160) in space group I4/mmm."]}, "run_times": {"this_property": ["r²SCAN single point with band energies, 5 runs (12 atoms, 324 k-points, spin-polarised): from 28 s (bands at 40 k-points) to 1.9 min (bands at 320 k-points) on 16 vCPUs (AMD EPYC), summing to 6.0 min.", "BoltzTraP2, band interpolation and Boltzmann transport, 3 runs (12 atoms, 16 bands): from 3 s (40 irreducible k-points) to 4 s (207 irreducible k-points) on 4 vCPUs (Intel Xeon), summing to 11 s.", "Together these used 97 vCPU-minutes."]}}